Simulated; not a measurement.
{"formula": "BaSn4", "space_group": "Cmcm", "property": "orbital make-up of the electronic states", "method": {"name": "r²SCAN, with Löwdin's projections of the states", "program": "our DFT code", "known_error": "In our tests on 61 crystals, our DFT code and VASP agreed within 0.05 eV on a centre and 1 point on a share nine times in ten, but another choice of orbitals often changes a share by 10 to 60% of itself, and typically moves a centre by 0.1 eV, or by 0.3 for an early metal's d and 0.7 for a metal's p."}, "notes": ["Our DFT code projects the states on free atoms' orbitals, made orthogonal by Löwdin's method, and our own script averages over energy, so counts and shares are approximate.", "A shell's centre is the mean energy of the middle 80% of its filled states, over all its element's atoms, and its marks are the means around their 10% and 90% points. Its count includes its share of the bonds, so a formally empty shell has one too.", "Energies are from the Fermi level, and states are counted down to −17 eV. A shell may have gaps between its marks, so its centre is a mean and needn't be a level. Weight in a distant band can pull a mark far out, and the centre too.", "Densities of states are of both spins, and are converged to about 5%, except beside narrow peaks and in dips. Those at the Fermi level are averaged over about 0.1 eV, so beside a steep edge they take in its tail.", "The rest of the states lies in shells that aren't named, such as most elements' outer s, or in no orbital, as between the atoms. Most metals' empty p shells aren't projected on, so their neighbours' counts and shares take in part of that weight.", "The empty d shell of Ba is projected on for the shares, and not for the counts.", "The d shell of Ba is wide enough to take in part of the neighbours' states, so its weight at the Fermi level can be too high.", "These states are calculated without spin–orbit coupling, which would split Ba 5p and Sn 5p.", "The remaining notes are on the crystal's structure and ground state.", "r²SCAN puts grey tin, the reference for Sn, about 0.1 eV per atom too far below white tin, the metal (against the real difference in Mehl et al., arXiv:2010.07168). So a metal's formation energy can be about 0.1 eV too high for each Sn atom, as our fit to measured intermetallics also finds, with a wide scatter. That changes its energy above the hull only where elemental Sn is a competing phase."], "values": {"filled_shells": {"Ba 5p": {"electrons_per_atom": 6.0, "centre_eV": -13.69, "lower_mark_eV": -13.8, "upper_mark_eV": -12.8}, "Sn 5s": {"electrons_per_atom": 1.6, "centre_eV": -6.84, "lower_mark_eV": -9.4, "upper_mark_eV": -2.8}, "Sn 5p": {"electrons_per_atom": 2.7, "centre_eV": -2.57, "lower_mark_eV": -7.6, "upper_mark_eV": -0.5}}, "states_at_the_fermi_level_per_eV_per_atom": 0.49, "mean_states_per_eV_per_atom_in_ranges_from_the_fermi_level": {"−1.5 to 0 eV": 0.52, "−0.3 to 0 eV": 0.54, "0 to 0.3 eV": 0.47, "0 to 1.5 eV": 0.49}, "shares_at_the_fermi_level_percent": {"Sn 5p": 70, "Ba 5d": 15, "Sn 5s": 11, "the rest": 4}, "states_at_the_fermi_level_per_eV_per_atom_of_its_element": {"Ba 5d": 0.37, "Sn 5s": 0.068, "Sn 5p": 0.43}}, "structure": {"cell": {"a": 4.64, "b": 17.708, "c": 7.469}, "sites": [["Ba", "4c", 0, 0.3879, 0.25], ["Sn", "4a", 0, 0, 0], ["Sn", "4c", 0, 0.5912, 0.25], ["Sn", "8f", 0, 0.1943, 0.0563]], "relaxed_in": "r²SCAN", "starting_structure": "a calculated one from the Alexandria database"}, "ground_state": {"method": "r²SCAN", "program": "our DFT code", "energy_above_hull_meV_per_atom": 97, "magnetic_order": "none"}, "notes_on_the_results": {"notes": ["Within 1.5 eV of the Fermi level the density of states, per eV and atom and averaged over about 0.1 eV, is highest (0.71) at the lower end of that range. Within 1.5 eV of the Fermi level it is lowest (0.37) at +0.55 eV."]}, "run_times": {"this_property": ["Our DFT code, r²SCAN single point with density of states, 2 runs (10 atoms, 320 k-points, 2,025-point k-mesh for the density of states): 48 to 49 s each on 16 vCPUs (AMD EPYC).", "Of these, the runs added for the analysis of the shells (methods run: r²SCAN) used 13 vCPU-minutes.", "Of these, the runs added for the analysis of the Fermi level (methods run: r²SCAN) used 13 vCPU-minutes.", "A calculation may also rest on runs that weren't added for it."]}}